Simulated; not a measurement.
{"material": "AlN with Sc on 16.7% of the cation sites, with the dopants filling whole columns along c, stress-free", "wanted": "its permittivity, stiffness and piezoelectric constants", "series": ["AlN with 8 Sc on cation sites, in a cell of 48 formula units, stress-free: the dopants' arrangement changes", "AlN with 8 X on cation sites, in a cell of 48 formula units, with the dopants filling whole columns along c, stress-free: the element X changes", "AlN with n Sc on cation sites, in a cell of 48 formula units, with the dopants filling whole columns along c, stress-free: the number n changes"], "method": "Plane-wave PAW DFT in our DFT code, at 0 K, in a neutral periodic cell of 48 formula units, Al40Sc8N48, with a smooth cutoff centred at 570 eV (510 in HSE06). Structures were searched with the learned potential PET-MAD, and relaxed on the forces of r²SCAN+rVV10. The cell's a and c are relaxed, and it keeps its hexagonal shape. Values in r²SCAN, PBEsol, LDA and HSE06 are each relaxed again in that functional, on its own lattice. Gaps are between the last filled and the first empty level on four k-points that include Γ, after a search for lower electronic states. Optical permittivities and Born charges are by perturbation theory, on k-points that our DFT code refines. The ions' harmonic response, the stiffness and the Berry phases are by finite differences on the k-point (¼, ¼, ¼), and in HSE06 on those four points.", "definitions": "Permittivities are relative and at fixed strain, stiffnesses are at fixed field, and piezoelectric constants are the proper ones. All are those of one domain, with no part from moving walls, hopping defects or a change of phase. Axis 3 is c, from a cation to the anion that it bonds along c, and the tensors are averaged about it. d33f = e33/C33 and e31f = e31 − e33·C13/C33 are a clamped film's, kt² = e33²/(e33² + ε₀·ε33·C33), and the sound speed is the longitudinal one at open circuit. The effective polar frequency is that at which one vibration with all the Born charges' strength would give the ions' part of the permittivity. The shifts are means along axis 3, for a field or a strain along it, and linearity is tested only there. Coordinations are Hoppe's effective ones.", "known_errors": ["Mean errors of r²SCAN+rVV10 against measurements at room temperature, with marks that were set beforehand: undoped wurtzites' stiffness, 5% on 15 values (mark 10%); undoped wurtzites' piezoelectric constants, 17% on 6 values (mark 20%); undoped wurtzites' static permittivity, 8% on 5 values (mark 15%); AlScN's stiffness, 5% on 14 values (mark 10%) and 8% on 6 changes with doping (mark 50%); AlScN's piezoelectric constants e, 10% on 11 values (mark 20%) and 22% on 2 changes with doping (mark 50%); AlScN's piezoelectric constants d, 13% on 7 values (mark 30%); d33 in wurtzite alloys other than AlScN, 57% on 4 values (mark 30%), which misses; their gain in d33, 37% on 6 changes with doping (mark 50%); AlN alloys' coupling, 36% on 7 values (mark 30%) and 65% on 2 changes with doping (mark 50%), which misses; AlN alloys' sound speed, 6% on 5 values (mark 7%) and 20% on 3 changes with doping (mark 50%); AlN alloys' static permittivity, 19% on 8 values (mark 20%); wurtzites' optical permittivity, 12% on 11 values (mark 10%) and 37% on 5 changes with doping (mark 50%), which misses.", "For AlN and its alloys alone, the sizes were off by these amounts: static permittivity −35 to +15% (9 values); constants e −13 to +24% (14 values); constants d −22 to +28% (9 values); coupling −4 to +94% (7 values); stiffness −16 to +14% (19 values); optical permittivity −6 to −3% (3 values).", "Most alloys' measured values are films' or resonators', and laboratories differ by up to about half, so that error may not all be the method's. Strained films, GaN's piezoelectric constants and hosts other than AlN, GaN and ZnO weren't checked against measurements.", "Against denser k-meshes, in three alloys, the semilocal permittivities, stiffnesses and e33 moved by 0.2% at most, and the shears' e by under 2%.", "In 8 polar cells VASP, along our DFT code's patterns of shifts, differed on average by 12.6% in the ions' part of ε33, 1.2% in e33 and 0.3% in C33.", "In 12 nitride alloys, the standard deviation between two or three quasi-random arrangements was 0 to 8% in e33, 1 to 12% in d33f and 0 to 5% in ε33."], "phases": {"wurtzite": {"static_permittivity_33": {"r²SCAN+rVV10": 10.99, "r²SCAN": 11.03, "PBEsol": 11.7, "LDA": 11.44, "HSE06": 10.93}, "static_permittivity_11": {"r²SCAN+rVV10": 8.68, "r²SCAN": 8.71, "PBEsol": 9.21, "LDA": 9.01, "HSE06": 8.56}, "optical_permittivity_33": {"r²SCAN+rVV10": 4.79, "r²SCAN": 4.77, "PBEsol": 5.23, "LDA": 5.15, "HSE06": 4.62}, "optical_permittivity_11": {"r²SCAN+rVV10": 4.61, "r²SCAN": 4.59, "PBEsol": 5.0, "LDA": 4.93, "HSE06": 4.46}, "e33_C_per_m2": {"r²SCAN+rVV10": 2.0, "r²SCAN": 1.95, "PBEsol": 2.09, "LDA": 2.18, "HSE06": 2.03}, "e31_C_per_m2": {"r²SCAN+rVV10": -0.69, "r²SCAN": -0.67, "PBEsol": -0.72, "LDA": -0.75, "HSE06": -0.69}, "e15_C_per_m2": {"r²SCAN+rVV10": -0.29, "r²SCAN": -0.27, "PBEsol": -0.31, "LDA": -0.32, "HSE06": -0.29}, "d33_pm_per_V": {"r²SCAN+rVV10": 9.7, "r²SCAN": 9.3, "PBEsol": 11.6, "LDA": 11.8, "HSE06": 10.0}, "d31_pm_per_V": {"r²SCAN+rVV10": -3.7, "r²SCAN": -3.5, "PBEsol": -4.4, "LDA": -4.5, "HSE06": -3.8}, "d15_pm_per_V": {"r²SCAN+rVV10": -2.6, "r²SCAN": -2.4, "PBEsol": -3.0, "LDA": -3.0, "HSE06": -2.5}, "d33f_pm_per_V": {"r²SCAN+rVV10": 6.7, "r²SCAN": 6.49, "PBEsol": 7.66, "LDA": 7.71, "HSE06": 6.85}, "e31f_C_per_m2": {"r²SCAN+rVV10": -1.51, "r²SCAN": -1.44, "PBEsol": -1.64, "LDA": -1.74, "HSE06": -1.53}, "thickness_coupling_kt2_percent": {"r²SCAN+rVV10": 12.1, "r²SCAN": 11.4, "PBEsol": 13.4, "LDA": 14.2, "HSE06": 12.5}, "C33_GPa": {"r²SCAN+rVV10": 299, "r²SCAN": 300, "PBEsol": 272, "LDA": 283, "HSE06": 296}, "C11_GPa": {"r²SCAN+rVV10": 354, "r²SCAN": 353, "PBEsol": 331, "LDA": 347, "HSE06": 355}, "C12_GPa": {"r²SCAN+rVV10": 151, "r²SCAN": 147, "PBEsol": 146, "LDA": 155, "HSE06": 150}, "C13_GPa": {"r²SCAN+rVV10": 122, "r²SCAN": 119, "PBEsol": 121, "LDA": 128, "HSE06": 123}, "C44_GPa": {"r²SCAN+rVV10": 112, "r²SCAN": 112, "PBEsol": 103, "LDA": 107, "HSE06": 113}, "sound_speed_along_c_km_per_s": {"r²SCAN+rVV10": 10.09, "r²SCAN": 10.09, "PBEsol": 9.72, "LDA": 9.84, "HSE06": 10.06}, "gap_eV": {"r²SCAN+rVV10": 3.98, "r²SCAN": 4.0, "PBEsol": 3.5, "LDA": 3.49, "HSE06": 4.91}, "lattice_constants_A": {"r²SCAN+rVV10": [3.181, 4.99], "r²SCAN": [3.184, 5.0], "PBEsol": [3.188, 4.991], "LDA": [3.163, 4.948], "HSE06": [3.182, 4.986]}, "what_explains_them_in_r²SCAN+rVV10": {"c_over_a": 1.569, "mean_u": 0.3878, "least_and_most_buckling_of_a_column_A": [0.34, 0.62], "volume_per_cation_site_A3": 21.86, "density_g_per_cm3": 3.341, "by_element": {"Al": {"coordination": 4.0, "bond_A": 1.895, "bader_charge_e": 2.5, "born_charge_11_33_e": [2.59, 2.67], "shift_against_N_pm_per_MV_per_cm": 0.23, "shift_against_N_pm_per_percent_of_strain": 1.03}, "Sc": {"coordination": 4.0, "bond_A": 2.079, "bader_charge_e": 1.9, "born_charge_11_33_e": [3.0, 3.34], "shift_against_N_pm_per_MV_per_cm": 0.41, "shift_against_N_pm_per_percent_of_strain": 1.94}, "N": {"coordination": 3.9, "bond_A": 1.913, "bader_charge_e": -2.4, "born_charge_11_33_e": [-2.65, -2.78]}}, "largest_shear_stress_that_the_held_shape_leaves_GPa": 0.6, "effective_polar_frequency_11_33_per_cm": [643, 544], "ions'_part_of_the_permittivity_33": {"linear": 6.2, "between fields of ±1 MV/cm": 6.2}, "with_the_ions_clamped": {"e33_C_per_m2": -0.46, "C33_GPa": 417}, "ions'_part_of_e33_C_per_m2": {"linear": 2.46, "between strains of ±0.5%": 2.47}}}}, "changes": {"from": "AlN with Sc on 16.7% of the cation sites, stress-free", "the wurtzite phase's static permittivity along c": {"r²SCAN+rVV10": 0.07, "r²SCAN": 0.09, "PBEsol": 0.04, "LDA": 0.03, "HSE06": 0.07, "methods_agree_on_the_sign": "too close to tell"}, "the wurtzite phase's e33, in C/m²": {"r²SCAN+rVV10": 0.01, "r²SCAN": 0.03, "PBEsol": 0.01, "LDA": 0.0, "HSE06": 0.02, "methods_agree_on_the_sign": "too close to tell"}, "the wurtzite phase's d33 with its plane clamped, in pm/V": {"r²SCAN+rVV10": -0.28, "r²SCAN": -0.22, "PBEsol": -0.33, "LDA": -0.39, "HSE06": -0.26, "methods_agree_on_the_sign": "yes"}, "the wurtzite phase's thickness coupling kt², in %": {"r²SCAN+rVV10": -0.5, "r²SCAN": -0.4, "PBEsol": -0.4, "LDA": -0.7, "HSE06": -0.4, "methods_agree_on_the_sign": "yes"}, "the wurtzite phase's C33, in GPa": {"r²SCAN+rVV10": 14, "r²SCAN": 13, "PBEsol": 12, "LDA": 14, "HSE06": 13, "methods_agree_on_the_sign": "yes"}}, "r²SCAN+rVV10_structure_of_the_wurtzite_phase": {"cell_A": [[9.543, 0.0, 0.0], [0.0, 11.019, 0.0], [0.0, 0.0, 9.98]], "fractional_positions": {"Al": "0.9950 0.0011 0.0011; 0.1618 0.2512 0.0004; 0.0012 0.1666 0.2508; 0.1590 0.4164 0.2516; 0.9950 0.0011 0.5011; 0.1618 0.2512 0.5004; 0.0012 0.1666 0.7508; 0.1590 0.4164 0.7516; 0.9944 0.4989 0.0014; 0.1593 0.7525 0.0011; 0.0028 0.6660 0.2505; 0.1590 0.9159 0.2515; 0.9944 0.4990 0.5014; 0.1593 0.7525 0.5011; 0.0028 0.6660 0.7505; 0.1590 0.9159 0.7515; 0.5052 0.2439 0.0010; 0.3302 0.1668 0.2511; 0.5052 0.2439 0.5010; 0.3302 0.1668 0.7511; 0.5004 0.7545 0.0011; 0.3263 0.6772 0.2510; 0.5019 0.9193 0.2508; 0.5005 0.7545 0.5011; 0.3263 0.6772 0.7510; 0.5019 0.9193 0.7508; 0.6731 0.9983 0.0005; 0.8345 0.2481 0.0005; 0.6712 0.1598 0.2502; 0.8401 0.4113 0.2521; 0.6731 0.9983 0.5005; 0.8345 0.2481 0.5005; 0.6712 0.1598 0.7502; 0.8401 0.4113 0.7521; 0.6757 0.4968 0.0030; 0.8387 0.7524 0.0014; 0.8384 0.9193 0.2510; 0.6757 0.4968 0.5030; 0.8387 0.7524 0.5014; 0.8384 0.9193 0.7510", "Sc": "0.3315 0.9994 0.9940; 0.5028 0.4092 0.2453; 0.3315 0.9994 0.4940; 0.5028 0.4092 0.7453; 0.3282 0.5046 0.9940; 0.3282 0.5046 0.4940; 0.6693 0.6704 0.2447; 0.6693 0.6704 0.7447", "N": "0.9999 0.0039 0.1914; 0.1659 0.2512 0.1915; 0.9993 0.1651 0.4420; 0.1495 0.4116 0.4403; 0.9999 0.0039 0.6914; 0.1659 0.2512 0.6915; 0.9993 0.1651 0.9420; 0.1495 0.4116 0.9403; 0.9985 0.5003 0.1918; 0.1618 0.7527 0.1910; 0.9989 0.6634 0.4418; 0.1484 0.9125 0.4403; 0.9985 0.5003 0.6918; 0.1618 0.7527 0.6910; 0.9989 0.6634 0.9418; 0.1484 0.9125 0.9403; 0.3288 0.9992 0.2098; 0.5021 0.2292 0.1892; 0.3318 0.1814 0.4399; 0.5127 0.4107 0.4585; 0.3288 0.9992 0.7098; 0.5021 0.2292 0.6892; 0.3318 0.1814 0.9399; 0.5127 0.4107 0.9585; 0.3209 0.5086 0.2085; 0.4864 0.7587 0.1890; 0.3307 0.6862 0.4401; 0.5161 0.9143 0.4392; 0.3209 0.5086 0.7086; 0.4864 0.7587 0.6890; 0.3307 0.6862 0.9401; 0.5161 0.9143 0.9392; 0.6710 0.9962 0.1912; 0.8353 0.2467 0.1923; 0.6709 0.1630 0.4414; 0.8352 0.4128 0.4420; 0.6710 0.9962 0.6912; 0.8353 0.2467 0.6923; 0.6709 0.1630 0.9414; 0.8352 0.4128 0.9420; 0.6831 0.4926 0.1909; 0.8499 0.7586 0.1903; 0.6686 0.6661 0.4599; 0.8348 0.9164 0.4414; 0.6831 0.4926 0.6909; 0.8499 0.7586 0.6903; 0.6686 0.6661 0.9599; 0.8348 0.9164 0.9414"}}, "run_times": ["one phase's search with PET-MAD, and its r²SCAN+rVV10 relaxations in our DFT code, 2 runs (96 atoms): 129 to 188 s each on 8 vCPUs (AMD EPYC).", "r²SCAN+rVV10 relaxations and responses to fields and strains, for 1 phase, in our DFT code (96 atoms): 705 s on 16 vCPUs (AMD EPYC).", "the phases relaxed again in r²SCAN, in our DFT code, with steps from PET-MAD (96 atoms): 38 s on 8 vCPUs (AMD EPYC).", "r²SCAN relaxations and responses to fields and strains, for 1 phase, in our DFT code (96 atoms): 497 s on 16 vCPUs (AMD EPYC).", "the phases relaxed again in PBEsol, in our DFT code, with steps from PET-MAD (96 atoms): 36 s on 8 vCPUs (AMD EPYC).", "PBEsol relaxations and responses to fields and strains, for 1 phase, in our DFT code (96 atoms): 392 s on 16 vCPUs (AMD EPYC).", "the phases relaxed again in LDA, in our DFT code, with steps from PET-MAD (96 atoms): 40 s on 8 vCPUs (AMD EPYC).", "LDA relaxations and responses to fields and strains, for 1 phase, in our DFT code (96 atoms): 282 s on 16 vCPUs (AMD EPYC).", "HSE06 relaxations and responses to fields and strains, for 1 phase, in our DFT code (96 atoms): 117 s on one H200."]}